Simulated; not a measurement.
{"formula": "TiMnP", "space_group": "Pnma", "property": "magnetic ground state among collinear orders", "method": {"name": "r²SCAN", "program": "dft", "known_error": "On metals of V to Ni other than oxides and halides in our tests, it told rightly whether a magnet has a net moment or is an antiferromagnet in 82 of 96, made strong magnets' net moments 14% too large on average, and gave moments to 13 of 22 that have no magnetic order. Its competing phases and elements may have used any of our builds. Put on one zero, their energies agreed within 0.13 meV per atom in nine of ten, but about one magnetic run in fifty ended in another state."}, "notes": ["The moments are spins alone, and a site's is that within a sphere whose radius is about 0.4 of its atom's shortest bond.", "Moments that are too large can reverse the polarisation's sign, as they do in iron.", "In our tests r²SCAN made most magnetic metals' net moments too large, a few by over half. A weak moment can be several times too large, and even a large one may not be real."], "caution": "Some of these results are doubtful; see the notes after them.", "structure": {"cell": {"a": 6.152, "b": 3.461, "c": 7.282}, "sites": [["Ti", "4c", 0.0373, 0.25, 0.1734], ["Mn", "4c", 0.1376, 0.25, 0.561], ["P", "4c", 0.2576, 0.25, 0.8679]], "relaxed_in": "r²SCAN", "starting_structure": "a calculated one from the Open Quantum Materials Database"}, "values": {"magnetic_order": "ferromagnetic", "kind_of_order_is_decided_in_this_method": true, "net_moment_μB_per_formula_unit": 2.02, "magnetisation_T": 0.61, "site_moments_μB": {"Ti": -0.27, "Mn": 2.33}, "spin_polarisation_at_fermi_level_percent": -54, "list_of_orders": [{"order": "parallel spins", "energy_meV_per_magnetic_atom": 0}, {"order": "spins opposed in none of the Mn–Mn pairs at 2.58 Å and all at 4.13 Å", "energy_meV_per_magnetic_atom": 42}, {"order": "spins opposed in none of the Mn–Mn pairs at 2.58 Å and half at 4.13 Å", "energy_meV_per_magnetic_atom": 58}, {"order": "spins opposed in all of the Mn–Mn pairs at 2.58 Å and all at 4.13 Å", "energy_meV_per_magnetic_atom": 165}]}, "ground_state": {"method": "r²SCAN", "program": "dft", "energy_above_hull_meV_per_atom": 0}, "notes_on_the_results": {"notes": ["By their coarse meshes of k-points, the list's energies can be several meV off.", "The polarisation is averaged over about 0.1 eV, and is negative since it favours the minority spin.", "The opposed moments on Ti are too small to count in the order's name, and over 0.5 μB they would make it ferrimagnetic.", "This is the lowest state found from 19 collinear starts. The list's distances and energies, per Mn, are from rougher runs with fewer k-points, on the structure relaxed from parallel spins. With the two compared states relaxed and with the full k-points, the best other state lies 38 meV per Mn higher. The list leaves out further states, from +167 up."]}}